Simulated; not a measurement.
{"formula": "PtGeF6", "space_group": "C2/m", "property": "Bader charges", "method": {"name": "r²SCAN+rVV10, with Bader's analysis of the density", "program": "our DFT code", "known_error": "In our tests on over 100 crystals, our DFT code's and VASP's mean charges of an element differed by 0.01 e in the median, and by about 0.3 e at most, in perchlorates, where our DFT code's match a calculation with all the electrons."}, "notes": ["A Bader charge is not an oxidation state: in a salt it's usually smaller, and in an alloy it also counts how the atoms share the space.", "Our own script averages the atoms' charges, and gives any maximum of the density on a bond between two like atoms of a non-metal or metalloid to those atoms.", "The values leave out spin–orbit coupling.", "The remaining notes are on the crystal's structure and ground state.", "In our tests on compounds of Rh, Ir, Pd, Pt or Au with oxygen or a halogen, the gap in r²SCAN+rVV10 was typically 30 to 50% narrower than HSE06's, which may itself be too wide.", "With spin–orbit coupling a gap in r²SCAN+rVV10 is usually too narrow, so it needn't be nearer the real one than the gap without."], "values": {"mean_charges_e": {"Pt": 1.21, "Ge": 2.78, "F": -0.67}, "mean_basin_volumes_Å3": {"Pt": 20.6, "Ge": 5.5, "F": 12.6}}, "structure": {"cell": {"a": 8.929, "b": 5.308, "c": 4.56, "beta": 109.4}, "sites": [["Pt", "2a", 0, 0, 0], ["Ge", "2d", 0, 0.5, 0.5], ["F", "4i", 0.335, 0, 0.6142], ["F", "8j", 0.0959, 0.2535, 0.7921]], "relaxed_in": "r²SCAN+rVV10", "starting_structure": "a calculated one from the Alexandria database"}, "ground_state": {"method": "r²SCAN+rVV10", "program": "our DFT code", "energy_above_hull_meV_per_atom": 48, "magnetic_order": "none"}, "notes_on_the_results": {"notes": ["The remaining notes are on the crystal's structure and ground state.", "The crystal's relaxation began in space group P-1 with 8 atoms in the primitive cell, and ended within 0.03 Å of the higher symmetry of space group C2/m."]}, "run_times": {"this_property": ["Our DFT code, r²SCAN+rVV10 single point with Bader charges (8 atoms, 392 k-points): 21 s on 4 vCPUs (AMD EPYC)."]}}